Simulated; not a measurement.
{"formula": "RbK2Mg2Cl7", "space_group": "I4/mmm", "property": "effective masses", "method": {"name": "r²SCAN+rVV10 without spin–orbit coupling or phonons, as the bare bands' conductivity masses, averaged over each edge's carriers at 300 K", "program": "The DFT code and BoltzTraP2 26.3.1", "known_error": "We have no test on bands as narrow as its holes', whose masses depend strongly on the functional, and whose real carriers often hop as small polarons, while in our tests the electrons' masses of 12 semiconductors were 8% off HSE06's."}, "notes": ["A carrier's mass is the harmonic mean over directions.", "The distance to the next band is the least at one k-point, among the states within 0.1 eV of the edge.", "Coordinates of k are in the reciprocal axes of the conventional cell.", "The remaining notes are on the crystal's structure and ground state.", "The gap of a halide in r²SCAN+rVV10 is typically 25 to 35% too narrow, by our tests."], "values": {"electron_mass_mₑ": 0.45, "electron_masses_by_direction_mₑ": {"in the ab plane": 0.4, "along c": 0.6}, "electron_density_of_states_mass_mₑ": 0.44, "effective_density_of_conduction_states_at_300_K_per_cm3": 7.4e+18, "conduction_bottom_at": "Γ", "distance_to_the_next_conduction_band_eV": 0.5, "hole_mass_mₑ": 3.7, "hole_masses_by_direction_mₑ": {"in the ab plane": 3.9, "along c": 3.5}, "hole_density_of_states_mass_mₑ": 5.1, "effective_density_of_valence_states_at_300_K_per_cm3": 2.9e+20, "valence_top_at": "zone-boundary point k = (0.5, 0.5, 0)", "distance_to_the_next_valence_band_eV": 0.0}, "structure": {"cell": {"a": 4.938, "c": 25.345}, "sites": [["Rb", "2a", 0, 0, 0], ["K", "4e", 0, 0, 0.1824], ["Mg", "4e", 0, 0, 0.3998], ["Cl", "2b", 0, 0, 0.5], ["Cl", "4e", 0, 0, 0.303], ["Cl", "8g", 0, 0.5, 0.0973]], "relaxed_in": "r²SCAN+rVV10", "starting_structure": "a calculated one from the Alexandria database"}, "ground_state": {"method": "r²SCAN+rVV10", "program": "dft", "energy_above_hull_meV_per_atom": 7, "magnetic_order": "none"}, "run_times": {"this_property": ["r²SCAN+rVV10 single point with band energies, 2 runs (12 atoms, 49 k-points): 9 s (bands at 25 k-points) and 12 s (bands at 30 k-points) on 4 vCPUs (Intel Xeon).", "r²SCAN+rVV10 single point with band energies, 4 runs (12 atoms, 49 k-points): from 10 s (bands at 148 k-points) to 31 s (bands at 320 k-points) on 16 vCPUs (Intel Xeon), summing to 69 s.", "BoltzTraP2, band interpolation and Boltzmann transport (12 atoms, 7 bands, 340 irreducible k-points): 10 s on 4 vCPUs (AMD EPYC).", "Together these used 20 vCPU-minutes."]}}